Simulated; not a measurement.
{"kind": "a ferroelectric domain wall's energy and its barrier to moving", "material": "ZnS", "phase": "wurtzite (P6₃mc), whose non-polar parent has flat hexagonal layers. That phase is assumed, and needn't be the stable one, nor switch in practice", "condition": "on its own relaxed lattice", "wall": "180° wall on (21-30), an IDB* with a kink every 2½ cells, whose step moves those kinks", "method": "Plane-wave PAW DFT at 0 K, with no applied field and no zero-point energy, in our DFT code, whose builds are named with the runs below. The main method is r²SCAN+rVV10, on whose forces the structures were relaxed. The periodic cell has 108 sites and two walls, and is 34 Å long. Its first two vectors are the single domain's, and its third was free. The two domains were joined at a plane and relaxed, from 3 starts. The learned potential PET-MAD then relaxed 15 shaken or shifted copies of one wall, and DFT tried 1 of the other forms that it found. The step is a climbing elastic band of 7 images, on which one wall moves by 1.24 Å to its next like place, everywhere at once. PET-MAD relaxed 4 starting paths, and DFT 1 of them, with steps that the potential proposed. All that was done again in r²SCAN and PBEsol, each from its own relaxed crystal. The values in LDA and HSE06 are single points on the main method's structures, stretched to each one's own lattice, which tend to agree better than separate relaxations would. Our DFT code's energies are on a 3×2×1 k-mesh through Γ, where the relaxations had it shifted, at a cutoff of 360 eV (300 in HSE06). Its search for lower electronic states was on for each of those points, which were closed shells, without spin. A real wall moves far more easily, by small nuclei and with the help of heat.", "numerical_checks": "In a few early wurtzites and PbTiO₃, VASP's wall energies and barriers on the same structures lay within 3% of these. In 19 walls a search three times as wide changed no energy by over 0.1%, and lowered no barrier by over 3.4 mJ/m² (7%). In short cells of 17 wurtzites and PbTiO₃ the RPA's wall energies lay 3 to 14% over r²SCAN's, and its barriers within 9%. In AgI, CuI and CuBr its energies were 25 to 290% higher, and its barriers up to 41%. In nine fluorites its energies lay within 3%, but for the Pbca wall's, which were about 10 mJ/m² (35 to 71%) lower, and its barriers were up to 54% higher. In longer cells GaN's values moved by under 1%, and the energy and barrier of PbTiO₃'s 90° wall by 1.5 and 11%.", "series": ["Domain walls in ZnS, on its own relaxed lattice, changing the wall", "The 180° wall on (21-30), an IDB* with a kink every 2½ cells, whose step moves those kinks, in bulk ZnS that is strained across its polar axis, changing the biaxial strain", "The 180° wall on (21-30), an IDB* with a kink every 2½ cells, whose step moves those kinks, in crystals of the wurtzite family on their own lattices, changing the crystal"], "lab_check": "No measured barrier or binding energy was found, nor any directly measured wall energy, so those are unchecked. The main method met five of six marks on walls' structure and gap, which were set beforehand. At GaN's (10-10) wall one domain's Ga layers lie 7.5 pm along c from the other's N layers, against a measured 8 ± 1 (7% less), and the wall expands by 4.7 pm, against 0 ± 4, which is the miss (1.7% of the planes' spacing; Labat et al., doi:10.1021/acsnano.5b03857). That plane is lower than (11-20), as is seen. The gap there is unchanged within 0.4%, where luminescence suggests a fall of 0.55% (arXiv:1607.04036). That met its mark only barely, so small changes of a gap shouldn't be trusted. In GaN with 31% Sc, the steps between facing columns are 2% larger for the metals, and 15% smaller for N, than those imaged in a film that its authors modelled at that share (arXiv:2312.08645).", "wall_energy_mJ_per_m2": {"r²SCAN+rVV10": 195.9, "r²SCAN": 177.5, "PBEsol": 178.4, "LDA": 204.7, "HSE06": 158.1}, "barrier_to_one_step_mJ_per_m2": {"r²SCAN+rVV10": 88.1, "r²SCAN": 86.7, "PBEsol": 91.0, "LDA": 98.6, "HSE06": 84.0}, "agreement": "The methods agree on the sign of the wall's energy, and span 23% of the largest value. The methods agree on the sign of the barrier, and span 15% of the largest value.", "frame": "The wall lies in the xy plane, with the domain A above it and B below, and a step moves it upwards, so that B grows. From the non-polar parent, A's cations are shifted against its anions towards +x, and B's towards −x, and at a 90° wall both towards +z as well. A row is a line of atoms along x.", "in_r²SCAN+rVV10": {"single_domain": {"lattice_Å": {"a": 3.791, "c": 6.226}, "change_of_polarisation_as_the_wall_passes_by_Berry_phases_µC_per_cm2": 128.5}, "expansion_across_the_wall_pm": 9, "offset_of_A's_cation_lattice_from_B's_along_x_and_y_pm": [107, 0], "rows_across_the_wall": {"columns": "element, height above the wall (Å), shift along x (Å) from the middle of its three anions in the basal plane and the two along c", "rows": ["Zn -7.9 -0.785", "Zn -7.0 -0.785", "Zn -6.6 -0.785", "Zn -5.8 -0.783", "Zn -5.4 -0.788", "Zn -4.6 -0.786", "Zn -4.1 -0.790", "Zn -3.3 -0.782", "Zn -2.9 -0.786", "Zn -2.1 -0.776", "Zn -1.7 -0.680", "Zn -0.8 -0.668", "Zn -0.4 -0.674", "Zn 0.4 0.673", "Zn 0.8 0.668", "Zn 1.7 0.679", "Zn 2.1 0.776", "Zn 2.9 0.786", "Zn 3.3 0.782", "Zn 4.1 0.790", "Zn 4.6 0.786", "Zn 5.4 0.789", "Zn 5.8 0.783", "Zn 6.6 0.785", "Zn 7.0 0.784", "Zn 7.9 0.785", "Zn 8.3 0.785"]}, "bonds_and_charges": {"about": "An ion's neighbours are the counter-ions within 1.27 times the mean of its three shortest bonds.", "in_a_domain": {"Zn": {"ions_by_number_of_neighbours": {"4": 2}, "shortest_mean_longest_bond_Å": [2.325, 2.326, 2.329], "least_and_most_Bader_charge": [0.97, 0.97]}, "S": {"least_and_most_Bader_charge": [-0.97, -0.97]}}, "within_2.9_Å_of_the_wall": {"Zn": {"ions_by_number_of_neighbours": {"4": 10}, "shortest_mean_longest_bond_Å": [2.292, 2.324, 2.356], "least_and_most_Bader_charge": [0.97, 0.98]}, "S": {"least_and_most_Bader_charge": [-0.98, -0.97]}}, "the_same_at_the_top_of_the_step": {"Zn": {"ions_by_number_of_neighbours": {"3": 1, "4": 8}, "shortest_mean_longest_bond_Å": [2.267, 2.319, 2.407], "least_and_most_Bader_charge": [0.97, 0.98]}, "S": {"least_and_most_Bader_charge": [-1.03, -0.96]}}}, "step": {"wall's_area_in_the_cell_Å2": 62.5, "images'_energies_meV": [0, 96, 278, 343, 250, 343, 278, 97, 0], "share_of_the_step's_dipole_by_formal_charges": [0.0, 0.08, 0.2, 0.31, 0.5, 0.69, 0.8, 0.92, 1.0], "furthest_move": "Zn, by 1.05 Å", "order": "The cell's 2 moving rows go one after another.", "field_that_would_tilt_every_image_below_the_start_to_first_order_MV_per_cm": 22.0}}, "in_r²SCAN": {"lattice_Å": {"a": 3.807, "c": 6.247}, "change_of_polarisation_as_the_wall_passes_by_Berry_phases_µC_per_cm2": 127.2}, "in_PBEsol": {"lattice_Å": {"a": 3.782, "c": 6.208}, "change_of_polarisation_as_the_wall_passes_by_Berry_phases_µC_per_cm2": 129.0}, "band_edges": {"about": "On the k-mesh, with the potentials lined up in the middles of the domains.", "r²SCAN+rVV10": {"gap_of_a_single_domain_eV": 2.782, "gap_of_the_cell_with_walls_eV": 2.812, "shifts_of_its_valence_and_conduction_edges_eV": [0.0, 0.03]}, "HSE06": {"gap_of_a_single_domain_eV": 3.351, "gap_of_the_cell_with_walls_eV": 3.386, "shifts_of_its_valence_and_conduction_edges_eV": [0.0, 0.03]}}, "structure_in_r²SCAN+rVV10": {"about": "The atoms within 5.5 Å of the plane where the domains were joined, in Å.", "cell": [[6.226, 0.0, 0.0], [0.0, 10.031, 0.0], [-0.001, 3.577, 33.682]], "atoms": ["Zn 2.491 2.147 -5.433", "S 0.165 2.154 -5.415", "Zn -0.621 6.460 -4.595", "S 3.278 6.443 -4.595", "Zn 2.489 8.590 -4.185", "S 0.162 8.605 -4.164", "Zn -0.617 2.881 -3.345", "S 3.285 2.870 -3.368", "Zn 2.493 5.006 -2.939", "S 0.170 5.024 -2.942", "Zn -0.616 9.331 -2.085", "S 3.287 9.302 -2.118", "Zn 2.497 1.406 -1.774", "S 0.144 1.443 -1.705", "Zn -0.608 5.790 -0.908", "S 3.263 5.726 -0.881", "Zn 2.501 7.853 -0.499", "S 0.148 7.903 -0.440", "Zn 0.444 2.176 0.503", "S 2.797 2.127 0.444", "Zn 3.553 4.240 0.910", "S -0.318 4.304 0.884", "Zn 0.448 8.624 1.778", "S 2.801 8.587 1.709", "Zn 3.560 0.699 2.089", "S -0.342 0.728 2.122", "Zn 0.452 5.024 2.941", "S 2.774 5.006 2.944", "Zn 3.562 7.149 3.349", "S -0.340 7.160 3.372", "Zn 0.456 1.440 4.190", "S 2.782 1.425 4.168", "Zn 3.565 3.570 4.596", "S -0.333 3.587 4.596", "Zn 0.454 7.883 5.437", "S 2.780 7.876 5.420"]}, "run_times": ["r²SCAN+rVV10 relaxation of the unit cell in our DFT code, with starts or steps proposed by the learned potential PET-MAD, and its Berry phases (4 atoms): 22 s on 8 vCPUs (AMD EPYC).", "r²SCAN+rVV10 relaxations and elastic bands of a clean wall in our DFT code, with starts or steps proposed by the learned potential PET-MAD (108 atoms): 560 s on 16 vCPUs (AMD EPYC).", "r²SCAN+rVV10 single points in our DFT code, with a search for lower electronic states (108 atoms): 71 s on 16 vCPUs (AMD EPYC).", "LDA relaxation of the unit cell in our DFT code, with starts or steps proposed by the learned potential PET-MAD, and its Berry phases (4 atoms): 22 s on 8 vCPUs (AMD EPYC).", "LDA single points in our DFT code, with a search for lower electronic states (108 atoms): 31 s on 16 vCPUs (AMD EPYC).", "HSE06 relaxation of the unit cell in our DFT code, with starts or steps proposed by the learned potential PET-MAD (4 atoms): 25 s on 8 vCPUs (AMD EPYC).", "HSE06 single points in our DFT code, with a search for lower electronic states (108 atoms): 31 s on one H200.", "r²SCAN relaxation of the unit cell in our DFT code, with starts or steps proposed by the learned potential PET-MAD, and its Berry phases (4 atoms): 24 s on 8 vCPUs (AMD EPYC).", "r²SCAN relaxations and elastic bands of a clean wall in our DFT code, with starts or steps proposed by the learned potential PET-MAD (108 atoms): 447 s on 16 vCPUs (AMD EPYC).", "r²SCAN single points in our DFT code, with a search for lower electronic states (108 atoms): 45 s on 16 vCPUs (AMD EPYC).", "PBEsol relaxation of the unit cell in our DFT code, with starts or steps proposed by the learned potential PET-MAD, and its Berry phases (4 atoms): 19 s on 8 vCPUs (AMD EPYC).", "PBEsol relaxations and elastic bands of a clean wall in our DFT code, with starts or steps proposed by the learned potential PET-MAD (108 atoms): 444 s on 16 vCPUs (AMD EPYC).", "PBEsol single points in our DFT code, with a search for lower electronic states (108 atoms): 49 s on 16 vCPUs (AMD EPYC)."]}